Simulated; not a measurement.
{"formula": "Li6MgBr8", "space_group": "Fm-3m", "property": "refractive index and optical absorption", "method": {"name": "r²SCAN by independent particles, moved to HSE06's gap, without excitons, local fields, phonons or spin–orbit coupling", "program": "dft", "known_error": "In our tests on 54 crystals with direct gaps over 1.2 eV, it missed the refractive index measured below the gap by 3% on average, while Abbe numbers were about a quarter too high, and absorption near the edge was often only half the measured."}, "notes": ["The onsets rest on HSE06's gap, which is too narrow in such halides, and leave out excitons, which lower a real edge and so take back part of that error. In our tests on five, that gap lay from 1.5 eV under the measured edge of absorption to 0.3 above it.", "The remaining notes are on the crystal's structure and ground state.", "The gap of a halide in r²SCAN is typically 25 to 35% too narrow, by our tests."], "caution": "Some of these results are doubtful; see the notes after them.", "structure": {"cell": {"a": 10.98}, "sites": [["Li", "24d", 0, 0.25, 0.25], ["Mg", "4a", 0, 0, 0], ["Br", "8c", 0.25, 0.25, 0.25], ["Br", "24e", 0.2433, 0, 0]], "relaxed_in": "r²SCAN", "starting_structure": "a calculated one from the Materials Project"}, "values": {"refractive_index_at_long_wavelengths": 1.81, "electronic_permittivity": 3.29, "refractive_index_at_589_nm": 1.84, "abbe_number": 38, "onset_of_direct_absorption_at_1_per_μm_eV": 5.97, "onset_above_band_gap_eV": 0.02, "onset_of_direct_absorption_at_10_per_μm_eV": 6.89, "direct_absorption_at_589_nm_per_μm": 0, "efficiency_of_an_ideal_solar_cell_0.5_μm_thick_by_direct_absorption_percent": 0.0}, "ground_state": {"method": "r²SCAN", "program": "dft", "energy_above_hull_meV_per_atom": 4, "magnetic_order": "none"}, "notes_on_the_results": {"notes": ["Every transition is moved up by 0.39 eV, which makes the least direct gap 5.96 eV, as in HSE06. That is also its band gap.", "The transition across r²SCAN's least direct gap, at Γ, is allowed: its Kane energy 2|p|²/m is 10.34 eV, as a mean over polarisations. That is summed over the 3 transitions within about 0.03 eV of the lowest.", "Up to 13 eV, the mean ε₂, smoothed, has peaks of 9.0 at 8.8 eV and 7.4 at 9.9 eV.", "Spin–orbit coupling, which is left out, narrows the least direct gap by 0.19 eV, and may move the onsets by as much."]}, "run_times": {"this_property": ["HSE06 single point with band energies (15 atoms, 16 k-points, bands at 3 k-points): 13 s on 16 vCPUs (AMD EPYC).", "r²SCAN single point with independent-particle optics, 2 runs (15 atoms, 4×4×4 k-mesh): 10 s (1 k-point for the optics, 41 empty bands) and 58 s (68 empty bands) on 4 vCPUs (AMD EPYC).", "Together these used 8.0 vCPU-minutes."]}}